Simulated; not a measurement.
{"material": "CaSn₃ on AlGaAs₂(110)", "family": "metallic compounds on III–V and II–VI semiconductors", "design": {"semiconductor": "AlGaAs2", "face": "(110)", "contact": "CaSn3"}, "name": "CaSn₃ on AlGaAs₂(110)", "semiconductor": "AlGaAs2", "semiconductor_face": "(110)", "contact": "CaSn3", "contact_structure": "relaxed from COD 5910066", "contact_space_group": "Pm-3m", "spin": "none, so any magnetic order is left out", "terminating_element": null, "segregated_element": null, "method": "Periodic cells of alternating semiconductor and contact, each with two interfaces and its own orientation of the contact, which takes the strain. The learned potential PET-MAD chose each cell's endings and arrangement. Our DFT code then relaxed all but the semiconductor's middle in r²SCAN (PAW, 480 eV). A barrier joins r²SCAN's Fermi level to the bulk's HSE06 band edges through the electrostatic potential in that middle, with spin–orbit coupling in the valence edge. It and the interface energy are means of the cell's two interfaces. The interface energy is against the bulk semiconductor and the strained contact, whose strain energy is the learned potential's, at the chemical potentials given, which are in the middle of any range that is left free, and against the pure element for any added atoms. That with no reservoir has each cell at the potentials that favour it least, of those that the two crystals allow with the difference between the two mixed elements held as given. A relaxation has settled once its forces are under 0.12 eV/Å and the next step promises under 0.03 eV, or once they are under 0.35 eV/Å and two steps have gained under 0.03 eV.", "check_against_measurements": {"summary": "This method failed its comparison with measurements on such contacts. Against 47 published barriers of cleanly laid contacts on III–V crystals, nearly all pure metals and two on an antimony-covered face, it was 0.30 eV off (root mean square), and 0.19 eV too low on average. The difference between two contacts on one crystal was 0.22 eV off, which is worse than the 0.17 eV of predicting none, though the difference between two semiconductors under one metal did beat that. These compounds, the ordered alloys and interface energies are unchecked. So these values are this method's, and aren't known to be a real contact's.", "properties": {}}, "notes": ["arsenic's chemical potential is against its layers as r²SCAN relaxed them, which lie much further apart than in grey arsenic", "every interface is clean and at 0 K; the search lets the outer 3 to 4 Å of each crystal mix, which for a reactive metal can take up most or all of the contact, as that may be only 11 Å thick", "the search is short and can miss the lowest arrangement, and the barriers have no image lowering or band bending", "the k-mesh is shifted to leave out the zone's centre, so states at a band's very edge aren't sampled; a negative barrier means that the Fermi level lies in the band, and its size is rough", "VASP supplied the band edges' small steps from the k-mesh to the true extrema, and the spin–orbit shift", "the two mixed elements' chemical potentials differ as the energies of formation of AlAs and GaAs do, or as nearly as the contact allows", "AlGaAs₂ is an ordered crystal, which stands for the alloy with equal parts", "a parent compound's calculated gap is 0.2 to 0.4 eV too narrow, so this crystal's is probably narrower than the real alloy's"], "caution": "Some of these results are doubtful; see the notes after them.", "electron_barrier_eV": 1.19, "hole_barrier_eV": 0.55, "hse06_band_gap_eV": 1.74, "interface_energy_J_per_m2": 0.4, "interface_energy_with_no_reservoir_J_per_m2": 0.78, "values_are": "means over the cells", "cells_without_a_result": 0, "barrier_standard_error_eV": 0.14, "barrier_standard_error_is": "from these cells' scatter", "chemical_potentials_against_the_elements_eV": {"Al": -0.79, "Ga": -0.45, "As": -0.45, "Ca": -0.9, "Sn": -0.3}, "cells": [{"contact_face": "(110)", "contact_strains_percent": [-2.2, -2.4], "area_angstrom2": 91.0, "formula": "Al22As51Ca16Ga24Sn35", "electron_barrier_eV": 1.05, "hole_barrier_eV": 0.69, "interface_energy_J_per_m2": 0.3, "rough_electron_barriers_at_the_semiconductors_upper_and_lower_faces_from_the_field_in_its_middle_eV": [1.19, 0.9], "k_mesh": [4, 2, 1], "largest_force_eV_per_angstrom": 0.053, "relaxation_settled": true, "thickest_mixed_layer_angstrom": 0.3, "contact_atoms": 51, "contact_atoms_over_3.6_angstrom_from_the_semiconductors": 33, "structure_from_the_learned_potential": {"lattice_angstrom": [[8.029, 0.0, 0.0], [0.0, 11.333, 0.0], [1.457, 3.839, 40.118]], "species": ["Sn", "Sn", "Sn", "Sn", "Sn", "Ca", "Sn", "Ca", "Ca", "As", "Ca", "Sn", "As", "As", "Al", "As", "As", "As", "As", "Ga", "Ga", "Ga", "Ga", "Al", "Al", "Al", "Al", "As", "As", "As", "As", "Ga", "As", "Ga", "As", "Ga", "As", "Ga", "As", "Al", "Al", "Al", "Al", "As", "As", "As", "As", "Ga", "As", "Ga", "As", "Ga", "As", "Ga", "As", "Al", "Al", "Al", "Al", "As", "As", "As", "As", "Ga", "As", "Ga", "As", "Ga", "As", "Ga", "As", "Al", "Al", "Al", "Al", "As", "As", "As", "As", "Ga", "As", "Ga", "As", "Ga", "As", "Ga", "As", "As", "As", "As", "As", "Al", "Al", "Al", "Al", "Ga", "Ga", "Ga", "Ga", "As", "As", "As", "As", "As", "Al", "As", "As", "Ca", "As", "Ca", "Ca", "Sn", "Sn", "Sn", "Sn", "Sn", "Sn", "Sn", "Sn", "Sn", "Sn", "Ca", "Ca", "Ca", "Sn", "Sn", "Sn", "Sn", "Sn", "Sn", "Sn", "Sn", "Sn", "Ca", "Ca", "Ca", "Sn", "Sn", "Sn", "Sn", "Sn", "Sn", "Sn", "Sn", "Sn", "Ca", "Ca", "Ca"], "cartesian_positions_angstrom": [[0.892, 4.163, -15.334], [3.43, 0.339, -15.08], [5.945, 7.972, -14.981], [0.699, 9.793, -15.017], [6.244, 2.339, -14.787], [2.962, 6.328, -13.836], [6.002, 5.206, -13.73], [5.818, 10.849, -13.011], [1.819, 2.188, -12.856], [0.606, 10.603, -12.286], [7.888, 7.734, -12.263], [2.923, 9.235, -12.019], [8.033, 4.514, -12.071], [4.022, 4.233, -12.07], [6.094, 2.87, -11.971], [5.97, 7.264, -10.151], [2.046, 7.18, -10.123], [5.954, 1.244, -10.123], [2.043, 1.567, -10.053], [4.066, 5.702, -10.068], [3.785, 11.172, -10.082], [0.115, 11.42, -9.933], [7.898, 5.733, -9.895], [5.983, 2.781, -8.078], [6.012, 8.482, -8.042], [2.028, 8.494, -8.025], [2.053, 2.843, -8.013], [4.034, 4.274, -8.052], [0.007, 9.88, -8.031], [8.021, 4.203, -8.018], [4.019, 9.9, -8.0], [8.029, 0.0, -6.022], [6.022, 7.089, -6.022], [8.029, 5.667, -6.022], [6.022, 1.422, -6.022], [4.015, 0.0, -6.022], [2.007, 7.089, -6.022], [4.015, 5.667, -6.022], [2.007, 1.422, -6.022], [6.022, 8.5, -4.015], [6.022, 2.833, -4.015], [2.007, 8.5, -4.015], [2.007, 2.833, -4.015], [8.029, 9.911, -4.015], [8.029, 4.245, -4.015], [4.015, 9.911, -4.015], [4.015, 4.245, -4.015], [8.029, 0.0, -2.007], [6.022, 7.089, -2.007], [8.029, 5.667, -2.007], [6.022, 1.422, -2.007], [4.015, 0.0, -2.007], [2.007, 7.089, -2.007], [4.015, 5.667, -2.007], [2.007, 1.422, -2.007], [6.022, 8.5, 0.0], [6.022, 2.833, 0.0], [2.007, 8.5, 0.0], [2.007, 2.833, 0.0], [8.029, 9.911, 0.0], [8.029, 4.245, 0.0], [4.015, 9.911, 0.0], [4.015, 4.245, 0.0], [8.029, 0.0, 2.007], [6.022, 7.089, 2.007], [8.029, 5.667, 2.007], [6.022, 1.422, 2.007], [4.015, 0.0, 2.007], [2.007, 7.089, 2.007], [4.015, 5.667, 2.007], [2.007, 1.422, 2.007], [6.022, 8.5, 4.015], [6.022, 2.833, 4.015], [2.007, 8.5, 4.015], [2.007, 2.833, 4.015], [8.029, 9.911, 4.015], [8.029, 4.245, 4.015], [4.015, 9.911, 4.015], [4.015, 4.245, 4.015], [8.029, 0.0, 6.022], [6.022, 7.089, 6.022], [8.029, 5.667, 6.022], [6.022, 1.422, 6.022], [4.015, 0.0, 6.022], [2.007, 7.089, 6.022], [4.015, 5.667, 6.022], [2.007, 1.422, 6.022], [4.0, 9.882, 7.97], [0.013, 9.892, 7.995], [3.989, 4.216, 8.04], [0.008, 4.247, 8.095], [6.027, 8.533, 7.956], [2.002, 8.475, 8.045], [6.023, 2.816, 8.079], [1.988, 2.782, 8.091], [4.08, 5.76, 9.956], [4.046, 11.29, 9.927], [7.977, 5.867, 9.995], [7.994, 11.207, 10.039], [6.001, 7.253, 9.937], [2.027, 7.172, 10.118], [6.02, 1.438, 10.128], [2.008, 1.395, 10.14], [4.061, 9.921, 12.051], [1.946, 8.757, 12.078], [4.398, 4.654, 12.178], [7.817, 9.873, 12.163], [8.022, 2.196, 12.132], [7.707, 5.019, 12.357], [4.0, 1.719, 12.411], [5.744, 7.54, 12.702], [2.106, 4.897, 13.407], [7.598, 11.363, 14.462], [4.551, 9.987, 14.716], [2.176, 7.736, 14.733], [4.973, 4.137, 15.017], [1.886, 2.17, 14.892], [7.44, 5.924, 15.025], [4.723, 6.979, 16.293], [7.532, 3.142, 16.51], [2.001, 10.679, 16.335], [2.129, 5.062, 16.696], [4.783, 1.278, 16.553], [7.344, 8.846, 16.554], [2.152, 2.225, 18.293], [4.812, 4.118, 18.283], [4.835, 9.886, 18.404], [7.454, 0.384, 18.305], [7.553, 6.058, 18.394], [2.108, 7.995, 18.123], [2.19, 5.044, 20.014], [4.838, 1.31, 19.95], [7.466, 8.905, 19.916], [7.47, 3.226, 20.009], [2.095, 10.756, 19.973], [4.773, 6.964, 19.863], [7.585, 0.481, 21.729], [2.169, 2.287, 21.612], [2.267, 7.975, 21.71], [4.803, 9.804, 21.622], [4.938, 4.318, 21.878], [7.539, 6.094, 21.561], [7.532, 3.258, 23.524], [2.122, 10.817, 23.697], [4.972, 6.97, 23.626], [4.832, 1.338, 23.233], [7.507, 8.894, 23.187], [2.114, 5.104, 23.314]]}, "structure_relaxed_in_r2scan": {"lattice_angstrom": [[8.029, 0.0, 0.0], [0.0, 11.333, 0.0], [1.444, 3.794, 40.15]], "species": ["Sn", "Sn", "Sn", "Sn", "Sn", "Ca", "Sn", "Ca", "Ca", "As", "Ca", "Sn", "As", "As", "Al", "As", "As", "As", "As", "Ga", "Ga", "Ga", "Ga", "Al", "Al", "Al", "Al", "As", "As", "As", "As", "Ga", "As", "Ga", "As", "Ga", "As", "Ga", "As", "Al", "Al", "Al", "Al", "As", "As", "As", "As", "Ga", "As", "Ga", "As", "Ga", "As", "Ga", "As", "Al", "Al", "Al", "Al", "As", "As", "As", "As", "Ga", "As", "Ga", "As", "Ga", "As", "Ga", "As", "Al", "Al", "Al", "Al", "As", "As", "As", "As", "Ga", "As", "Ga", "As", "Ga", "As", "Ga", "As", "As", "As", "As", "As", "Al", "Al", "Al", "Al", "Ga", "Ga", "Ga", "Ga", "As", "As", "As", "As", "As", "Al", "As", "As", "Ca", "As", "Ca", "Ca", "Sn", "Sn", "Sn", "Sn", "Sn", "Sn", "Sn", "Sn", "Sn", "Sn", "Ca", "Ca", "Ca", "Sn", "Sn", "Sn", "Sn", "Sn", "Sn", "Sn", "Sn", "Sn", "Ca", "Ca", "Ca", "Sn", "Sn", "Sn", "Sn", "Sn", "Sn", "Sn", "Sn", "Sn", "Ca", "Ca", "Ca"], "cartesian_positions_angstrom": [[0.881, 4.221, -15.351], [3.462, 0.411, -15.11], [5.958, 8.033, -14.987], [0.692, 9.87, -15.05], [6.328, 2.331, -14.797], [3.078, 6.343, -13.946], [6.062, 5.191, -13.734], [5.813, 10.887, -12.937], [1.765, 2.166, -12.864], [0.592, 10.526, -12.266], [7.864, 7.683, -12.267], [2.925, 9.201, -12.004], [8.039, 4.464, -12.015], [3.994, 4.236, -12.097], [6.066, 2.89, -11.972], [5.957, 7.25, -10.144], [2.02, 7.171, -10.1], [5.951, 1.257, -10.124], [2.047, 1.567, -10.06], [4.043, 5.697, -10.092], [3.787, 11.182, -10.073], [0.118, 11.431, -9.946], [7.895, 5.733, -9.882], [5.98, 2.789, -8.075], [6.008, 8.482, -8.049], [2.013, 8.498, -8.027], [2.052, 2.845, -8.019], [4.03, 4.284, -8.058], [-0.006, 9.898, -8.033], [8.019, 4.203, -8.006], [4.012, 9.903, -7.995], [8.029, 0.0, -6.022], [6.022, 7.089, -6.022], [8.029, 5.667, -6.022], [6.022, 1.422, -6.022], [4.015, 0.0, -6.022], [2.007, 7.089, -6.022], [4.015, 5.667, -6.022], [2.007, 1.422, -6.022], [6.022, 8.5, -4.015], [6.022, 2.833, -4.015], [2.007, 8.5, -4.015], [2.007, 2.833, -4.015], [8.029, 9.911, -4.015], [8.029, 4.245, -4.015], [4.015, 9.911, -4.015], [4.015, 4.245, -4.015], [8.029, 0.0, -2.007], [6.022, 7.089, -2.007], [8.029, 5.667, -2.007], [6.022, 1.422, -2.007], [4.015, 0.0, -2.007], [2.007, 7.089, -2.007], [4.015, 5.667, -2.007], [2.007, 1.422, -2.007], [6.022, 8.5, 0.0], [6.022, 2.833, 0.0], [2.007, 8.5, 0.0], [2.007, 2.833, 0.0], [8.029, 9.911, 0.0], [8.029, 4.245, 0.0], [4.015, 9.911, 0.0], [4.015, 4.245, 0.0], [8.029, 0.0, 2.007], [6.022, 7.089, 2.007], [8.029, 5.667, 2.007], [6.022, 1.422, 2.007], [4.015, 0.0, 2.007], [2.007, 7.089, 2.007], [4.015, 5.667, 2.007], [2.007, 1.422, 2.007], [6.022, 8.5, 4.015], [6.022, 2.833, 4.015], [2.007, 8.5, 4.015], [2.007, 2.833, 4.015], [8.029, 9.911, 4.015], [8.029, 4.245, 4.015], [4.015, 9.911, 4.015], [4.015, 4.245, 4.015], [8.029, 0.0, 6.022], [6.022, 7.089, 6.022], [8.029, 5.667, 6.022], [6.022, 1.422, 6.022], [4.015, 0.0, 6.022], [2.007, 7.089, 6.022], [4.015, 5.667, 6.022], [2.007, 1.422, 6.022], [4.003, 9.88, 7.964], [0.011, 9.897, 7.989], [3.99, 4.223, 8.039], [0.01, 4.248, 8.09], [6.029, 8.53, 7.96], [1.999, 8.479, 8.043], [6.023, 2.824, 8.081], [1.993, 2.784, 8.093], [4.063, 5.779, 9.945], [4.054, 11.272, 9.926], [7.976, 5.857, 9.998], [7.998, 11.212, 10.027], [6.0, 7.234, 9.932], [2.013, 7.182, 10.118], [6.021, 1.435, 10.121], [2.015, 1.383, 10.13], [4.089, 9.901, 12.056], [1.939, 8.786, 12.061], [4.381, 4.666, 12.18], [7.799, 9.881, 12.141], [8.05, 2.143, 12.144], [7.72, 4.966, 12.357], [4.01, 1.71, 12.403], [5.806, 7.568, 12.684], [2.108, 4.925, 13.455], [7.558, 11.345, 14.472], [4.524, 9.966, 14.738], [2.105, 7.79, 14.771], [4.982, 4.15, 14.966], [1.949, 2.16, 14.911], [7.446, 5.941, 15.022], [4.681, 7.046, 16.289], [7.539, 3.143, 16.548], [1.975, 10.717, 16.367], [2.169, 5.032, 16.704], [4.802, 1.269, 16.551], [7.358, 8.835, 16.589], [2.128, 2.211, 18.244], [4.849, 4.114, 18.283], [4.812, 9.85, 18.386], [7.453, 0.419, 18.287], [7.55, 6.005, 18.38], [2.123, 7.961, 18.096], [2.18, 5.066, 20.0], [4.817, 1.344, 19.954], [7.431, 8.889, 19.952], [7.511, 3.225, 20.066], [2.084, 10.732, 19.905], [4.778, 6.953, 19.908], [7.556, 0.435, 21.691], [2.168, 2.256, 21.626], [2.244, 7.976, 21.729], [4.768, 9.811, 21.63], [4.946, 4.285, 21.846], [7.56, 6.11, 21.588], [7.543, 3.286, 23.548], [2.097, 10.831, 23.701], [4.955, 6.996, 23.652], [4.837, 1.344, 23.267], [7.485, 8.901, 23.227], [2.142, 5.11, 23.319]]}}, {"contact_face": "(110)", "contact_strains_percent": [3.8, 3.6], "area_angstrom2": 68.3, "formula": "Al21As45Ca8Ga20Sn24", "electron_barrier_eV": 1.33, "hole_barrier_eV": 0.41, "interface_energy_J_per_m2": 0.5, "rough_electron_barriers_at_the_semiconductors_upper_and_lower_faces_from_the_field_in_its_middle_eV": [1.23, 1.43], "k_mesh": [4, 4, 1], "largest_force_eV_per_angstrom": 0.044, "relaxation_settled": true, "thickest_mixed_layer_angstrom": 0.4, "contact_atoms": 32, "contact_atoms_over_3.6_angstrom_from_the_semiconductors": 20, "structure_from_the_learned_potential": {"lattice_angstrom": [[4.015, 5.667, 0.0], [-8.029, 5.667, 0.0], [2.757, -2.185, 43.156]], "species": ["Sn", "Sn", "Sn", "Sn", "Ca", "Sn", "Sn", "Sn", "Sn", "Ca", "As", "As", "As", "Ga", "Ga", "Al", "Al", "As", "As", "As", "Al", "As", "As", "As", "Ga", "Ga", "Ga", "Al", "Al", "Al", "As", "As", "As", "Ga", "As", "Ga", "As", "Ga", "As", "Al", "Al", "Al", "As", "As", "As", "Ga", "As", "Ga", "As", "Ga", "As", "Al", "Al", "Al", "As", "As", "As", "Ga", "As", "Ga", "As", "Ga", "As", "Al", "Al", "Al", "As", "As", "As", "Ga", "As", "Ga", "As", "Ga", "As", "As", "As", "As", "Al", "Al", "Al", "Ga", "Ga", "Ga", "As", "As", "As", "As", "As", "Al", "Al", "As", "Al", "Sn", "As", "As", "Sn", "As", "Ca", "Ca", "Sn", "Sn", "Sn", "Sn", "Sn", "Sn", "Sn", "Sn", "Ca", "Ca", "Sn", "Sn", "Sn", "Sn", "Sn", "Sn", "Ca", "Ca"], "cartesian_positions_angstrom": [[-4.241, 10.719, -18.823], [-6.365, 7.435, -18.782], [-0.168, 8.493, -18.345], [-2.449, 5.312, -18.099], [-1.419, 1.934, -17.008], [0.109, 5.102, -16.636], [-2.254, 7.888, -16.412], [-6.4, 8.429, -16.062], [-4.087, 10.01, -16.073], [-3.823, 4.887, -14.876], [-5.915, 6.906, -14.005], [-2.046, 7.028, -13.944], [2.0, 7.347, -14.115], [0.072, 5.85, -14.01], [3.941, 5.87, -13.854], [-6.016, 8.47, -12.082], [-1.975, 8.554, -12.019], [-4.024, 4.297, -12.071], [0.033, 4.262, -12.102], [-4.041, 9.919, -12.017], [-2.033, 2.902, -12.001], [-2.012, 7.078, -10.049], [-6.024, 7.09, -10.045], [2.026, 7.103, -10.028], [-4.019, 5.652, -10.056], [0.02, 5.675, -10.07], [-4.017, 11.334, -10.005], [-1.998, 8.488, -8.04], [-6.028, 8.499, -8.036], [-2.009, 2.844, -8.026], [0.002, 4.254, -8.042], [-4.018, 4.248, -8.025], [-4.011, 9.895, -8.014], [-4.015, 5.667, -6.022], [-2.007, 7.089, -6.022], [4.015, 5.667, -6.022], [-6.022, 7.089, -6.022], [0.0, 5.667, -6.022], [-2.007, 1.422, -6.022], [-2.007, 8.5, -4.015], [2.007, 2.833, -4.015], [-2.007, 2.833, -4.015], [-4.015, 4.245, -4.015], [-4.015, 9.911, -4.015], [0.0, 4.245, -4.015], [-4.015, 5.667, -2.007], [-2.007, 7.089, -2.007], [4.015, 5.667, -2.007], [-6.022, 7.089, -2.007], [0.0, 5.667, -2.007], [-2.007, 1.422, -2.007], [-2.007, 8.5, 0.0], [-6.022, 8.5, 0.0], [-2.007, 2.833, 0.0], [-4.015, 4.245, 0.0], [-4.015, 9.911, 0.0], [0.0, 4.245, 0.0], [-4.015, 5.667, 2.007], [-2.007, 7.089, 2.007], [4.015, 5.667, 2.007], [-6.022, 7.089, 2.007], [0.0, 5.667, 2.007], [-2.007, 1.422, 2.007], [-2.007, 8.5, 4.015], [-6.022, 8.5, 4.015], [-2.007, 2.833, 4.015], [-4.015, 4.245, 4.015], [-4.015, 9.911, 4.015], [0.0, 4.245, 4.015], [-4.015, 5.667, 6.022], [-2.007, 7.089, 6.022], [4.015, 5.667, 6.022], [-6.022, 7.089, 6.022], [0.0, 5.667, 6.022], [-2.007, 1.422, 6.022], [-4.015, 4.226, 8.007], [-4.016, 9.904, 8.024], [-0.007, 4.253, 8.042], [-6.033, 8.508, 8.025], [-1.999, 2.823, 8.039], [-2.013, 8.488, 8.047], [-4.019, 5.686, 9.972], [-4.013, 11.342, 10.02], [-0.012, 5.638, 10.092], [-6.024, 7.096, 10.029], [1.997, 7.074, 10.048], [-2.007, 7.088, 10.079], [-4.019, 4.174, 11.914], [-4.01, 9.929, 12.021], [-1.914, 2.846, 12.035], [-6.08, 8.565, 11.998], [-0.009, 4.329, 12.151], [-2.05, 8.453, 12.137], [-4.031, 5.799, 13.969], [1.941, 7.072, 14.044], [-6.087, 7.41, 14.171], [-3.959, 11.206, 14.395], [-1.991, 7.385, 14.365], [-0.102, 5.204, 14.93], [-4.197, 8.566, 16.218], [-2.101, 2.58, 16.403], [-4.659, 4.02, 16.139], [0.569, 3.005, 17.841], [2.278, 5.61, 17.919], [-3.546, 5.825, 18.22], [-1.667, 8.012, 18.342], [-0.385, 5.415, 19.505], [-4.627, 8.379, 19.698], [-2.746, 2.905, 19.734], [-6.685, 5.541, 19.363], [2.458, 5.769, 21.083], [0.376, 2.624, 21.094], [-1.824, 8.459, 21.316], [-3.645, 5.843, 21.251], [-2.687, 2.648, 23.038], [-6.369, 5.632, 22.79], [-0.58, 5.469, 22.817], [-4.804, 8.822, 23.18]]}, "structure_relaxed_in_r2scan": {"lattice_angstrom": [[4.015, 5.667, 0.0], [-8.029, 5.667, 0.0], [2.811, -2.413, 43.273]], "species": ["Sn", "Sn", "Sn", "Sn", "Ca", "Sn", "Sn", "Sn", "Sn", "Ca", "As", "As", "As", "Ga", "Ga", "Al", "Al", "As", "As", "As", "Al", "As", "As", "As", "Ga", "Ga", "Ga", "Al", "Al", "Al", "As", "As", "As", "Ga", "As", "Ga", "As", "Ga", "As", "Al", "Al", "Al", "As", "As", "As", "Ga", "As", "Ga", "As", "Ga", "As", "Al", "Al", "Al", "As", "As", "As", "Ga", "As", "Ga", "As", "Ga", "As", "Al", "Al", "Al", "As", "As", "As", "Ga", "As", "Ga", "As", "Ga", "As", "As", "As", "As", "Al", "Al", "Al", "Ga", "Ga", "Ga", "As", "As", "As", "As", "As", "Al", "Al", "As", "Al", "Sn", "As", "As", "Sn", "As", "Ca", "Ca", "Sn", "Sn", "Sn", "Sn", "Sn", "Sn", "Sn", "Sn", "Ca", "Ca", "Sn", "Sn", "Sn", "Sn", "Sn", "Sn", "Ca", "Ca"], "cartesian_positions_angstrom": [[-4.187, 10.697, -18.842], [-6.373, 7.461, -18.848], [-0.22, 8.396, -18.374], [-2.469, 5.365, -18.072], [-1.458, 1.852, -16.946], [0.125, 5.011, -16.669], [-2.235, 7.904, -16.33], [-6.4, 8.314, -16.077], [-4.136, 9.972, -16.071], [-3.781, 4.838, -14.813], [-5.905, 6.843, -13.974], [-2.044, 6.996, -13.894], [1.968, 7.367, -14.1], [0.073, 5.806, -14.048], [3.912, 5.887, -13.853], [-6.023, 8.453, -12.076], [-1.975, 8.571, -12.007], [-4.019, 4.307, -12.03], [0.039, 4.259, -12.096], [-4.054, 9.913, -12.03], [-2.031, 2.91, -11.977], [-2.012, 7.088, -10.042], [-6.031, 7.08, -10.037], [2.028, 7.101, -10.023], [-4.018, 5.67, -10.029], [0.019, 5.684, -10.071], [-4.025, 11.325, -10.008], [-1.997, 8.496, -8.031], [-6.035, 8.501, -8.034], [-2.006, 2.846, -8.022], [0.0, 4.265, -8.046], [-4.015, 4.253, -8.02], [-4.015, 9.898, -8.016], [-4.015, 5.667, -6.022], [-2.007, 7.089, -6.022], [4.015, 5.667, -6.022], [-6.022, 7.089, -6.022], [0.0, 5.667, -6.022], [-2.007, 1.422, -6.022], [-2.007, 8.5, -4.015], [2.007, 2.833, -4.015], [-2.007, 2.833, -4.015], [-4.015, 4.245, -4.015], [-4.015, 9.911, -4.015], [0.0, 4.245, -4.015], [-4.015, 5.667, -2.007], [-2.007, 7.089, -2.007], [4.015, 5.667, -2.007], [-6.022, 7.089, -2.007], [0.0, 5.667, -2.007], [-2.007, 1.422, -2.007], [-2.007, 8.5, 0.0], [-6.022, 8.5, 0.0], [-2.007, 2.833, 0.0], [-4.015, 4.245, 0.0], [-4.015, 9.911, 0.0], [0.0, 4.245, 0.0], [-4.015, 5.667, 2.007], [-2.007, 7.089, 2.007], [4.015, 5.667, 2.007], [-6.022, 7.089, 2.007], [0.0, 5.667, 2.007], [-2.007, 1.422, 2.007], [-2.007, 8.5, 4.015], [-6.022, 8.5, 4.015], [-2.007, 2.833, 4.015], [-4.015, 4.245, 4.015], [-4.015, 9.911, 4.015], [0.0, 4.245, 4.015], [-4.015, 5.667, 6.022], [-2.007, 7.089, 6.022], [4.015, 5.667, 6.022], [-6.022, 7.089, 6.022], [0.0, 5.667, 6.022], [-2.007, 1.422, 6.022], [-4.015, 4.232, 8.002], [-4.013, 9.919, 8.024], [-0.004, 4.259, 8.038], [-6.027, 8.513, 8.02], [-1.999, 2.827, 8.036], [-2.016, 8.493, 8.044], [-4.018, 5.689, 9.958], [-4.007, 11.359, 10.01], [-0.011, 5.65, 10.071], [-6.016, 7.106, 10.027], [1.997, 7.084, 10.052], [-2.007, 7.09, 10.074], [-4.018, 4.182, 11.904], [-4.0, 9.942, 12.001], [-1.916, 2.855, 12.045], [-6.067, 8.578, 11.996], [-0.002, 4.334, 12.118], [-2.047, 8.453, 12.138], [-4.05, 5.813, 13.959], [1.94, 7.075, 14.064], [-6.092, 7.453, 14.185], [-3.937, 11.216, 14.39], [-1.986, 7.374, 14.38], [-0.105, 5.18, 14.881], [-4.187, 8.563, 16.192], [-2.212, 2.572, 16.441], [-4.757, 4.039, 16.129], [0.512, 2.964, 17.802], [2.308, 5.557, 17.834], [-3.462, 5.818, 18.279], [-1.656, 8.11, 18.428], [-0.448, 5.372, 19.58], [-4.613, 8.458, 19.663], [-2.7, 2.813, 19.836], [-6.675, 5.615, 19.373], [2.419, 5.597, 21.086], [0.429, 2.637, 21.127], [-1.777, 8.43, 21.479], [-3.592, 5.864, 21.355], [-2.557, 2.458, 23.212], [-6.392, 5.55, 22.822], [-0.48, 5.304, 22.958], [-4.824, 8.698, 23.285]]}}], "notes_on_the_results": {"notes": ["in cells 1 and 2 the two interfaces together are rich in the semiconductor's anions, as the search could choose among a face's endings and add atoms; a real contact with fewer to draw on could have another barrier", "the search could add or remove atoms at the chemical potentials given, as if from a reservoir, and the interface energy includes what that gained; had the two crystals been their only source, with pure elements left over or the alloy's proportions shifted, the same cells would give 0.78 J/m², or less if those elements reacted in turn"]}, "run_times": ["structure search with the learned potential PET-MAD, 2 runs (118 to 148 atoms): 529 to 573 s each on 16 vCPUs (AMD EPYC).", "r²SCAN relaxation in our DFT code, 2 runs (118 to 148 atoms): 308 to 348 s each on 16 vCPUs (Intel Xeon).", "r²SCAN single point in our DFT code (148 atoms): 1,206 s on 16 vCPUs (Intel Xeon).", "r²SCAN single point in our DFT code (118 atoms): 271 s on 16 vCPUs (Intel Xeon)."]}